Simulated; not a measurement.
{"formula": "AgNO3", "space_group": "R3c", "property": "lattice thermal conductivity", "of": {"temperature_K": 300}, "method": {"name": "the phonons' Boltzmann equation with three-phonon, four-phonon and isotope scattering, and wave-like tunnelling between branches, on forces from r²SCAN", "program": "The DFT code, phono3py 4.13 and FourPhonon 1.3, with our own scripts for the force constants", "known_error": "In our tests near 300 K, some in PBEsol, crystals that were too anharmonic for this method or had imaginary modes came out at 0.3 to 4 times the measured value."}, "notes": ["The crystal is taken as perfectly ordered, and any mixing of its elements on one kind of site, as in a solid solution, would usually lower the conductivity, and greatly if their masses differ widely.", "Wavevectors q are in the reciprocal axes of the conventional cell.", "The remaining notes are on the crystal's structure and ground state.", "r²SCAN puts Cu's and Ag's filled d levels too high, so such a compound's gap is typically 0.8 to 1.5 eV too narrow, and can close."], "caution": "Some of these results are doubtful; see the notes after them.", "structure": {"cell": {"a": 5.155, "c": 16.388}, "sites": [["Ag", "6a", 0, 0, 0], ["N", "6a", 0, 0, 0.2246], ["O", "18b", 0.1263, 0.3981, 0.3907]], "relaxed_in": "r²SCAN", "starting_structure": "a calculated one from the Materials Project"}, "values": {"conductivity_W_per_m_K": null}, "ground_state": {"method": "r²SCAN", "program": "dft", "energy_above_hull_meV_per_atom": 0, "magnetic_order": "none"}, "notes_on_the_results": {"notes": ["The conductivity isn't settled, since at 300 K the calculated widths of its phonons are on average 21.7% of their frequencies, counting none as over 100%, and we trust this perturbation theory only up to 8%. Without four-phonon scattering, whose calculated rates are unsure once they are so high, the mean width would be 10.1%. The fitted force constants give no imaginary phonon.", "The solution itself came to 0.66 W/(m K), as a mean over directions. That and the figures below may be far off, and count as no values. In our tests, crystals that were too anharmonic mostly came out at 0.4 to 0.9 times their measured conductivities, but CuI at 4 times. The force constants were fitted to the forces in 142 randomly displaced supercells, with Born charges found by perturbation theory with r²SCAN.", "By direction, the solution came to 0.77 W/(m K) in the plane of a and b, and 0.43 along c.", "The heat capacity is 2.23 MJ/(m³ K). In displacements as large as classical thermal motion's, the cubic forces are 15% of the harmonic ones. The strongest bonds set that figure, which says little of a loosely held atom. Over all the modes, most of which carry little heat, the phonons' widths are on average 21.7% of their frequencies, and would be 10.1% without four-phonon scattering. Four-phonon collisions make 47% of the scattering of those that carry the heat.", "Half of the heat is carried by phonons below 30 cm⁻¹, and nine tenths below 116, in a spectrum that reaches 1416 and whose widest gap runs from 220 to 716. Half is carried by free paths of over 2.7 nm, in modes that hold 1.1% of the heat capacity. Half is carried by phonons that are faster than 1.3 km/s, and half by those that live longer than 1.6 ps. These medians follow whichever modes still carry the heat, so more scattering can raise them.", "By frequency, in steps of 20 cm⁻¹ from zero, the shares of the heat are 25, 42, 15, 4, 3, 2, 3 and 2%, with 4% above 160. By branch, counted from the lowest at each wavevector, the first 6 carry 26, 22, 28, 4, 3 and 1%, and the other 24 together 15%.", "These are the 8 modes with the largest shares of the heat on this mesh of 1,089 wavevectors, each with its number of equivalent wavevectors, its frequency, speed and lifetime, and their joint share: branch 3 at q = (1/11, 0, 0), ×6, 26 cm⁻¹, 3.6 km/s, 4.5 ps, 7.1%; branch 3 at q = (0, 0, 1/3), ×2, 19 cm⁻¹, 2.7 km/s, 13 ps, 4.4%; branch 3 at q = (0, 1/11, 1/3), ×6, 28 cm⁻¹, 2.9 km/s, 4.3 ps, 4.0%; branch 2 at q = (1/11, 0, 0), ×6, 10 cm⁻¹, 1.6 km/s, 10 ps, 3.2%; branch 1 at q = (1/11, 0, 0), ×6, 9 cm⁻¹, 1.3 km/s, 15 ps, 3.2%; branch 2 at q = (1/11, 0, 1/3), ×6, 14 cm⁻¹, 1.6 km/s, 8.2 ps, 2.3%; branch 3 at q = (1/11, 0, 1/3), ×6, 30 cm⁻¹, 3.3 km/s, 1.9 ps, 2.3%; branch 1 at q = (1/11, 0, 1/3), ×6, 8 cm⁻¹, 1.1 km/s, 14 ps, 2.0%. The modes nearest Γ also stand for the longer waves that the mesh misses, so their shares, and those of the lowest frequencies, depend on the mesh. The four-phonon rates are sampled at random, so the lifetime and share of a mode that is scattered mostly that way can be far off.", "It would be 39% higher without four-phonon scattering, the same with one isotope of each element, and the same by relaxation times, which treat every collision as resisting the flow. Tunnelling between modes gives 61% of it, or 0.40 W/(m K), which is left out of the shares of the heat above. Our own correction for the longest sound waves, which phono3py's mesh samples poorly, gives 5% of the conductivity. In grains of 100 nm, whose walls scatter every phonon, it is 0.64 W/(m K), or 97% as much. Of the heat in those grains, tunnelling aside, half is carried below 30 cm⁻¹ and nine tenths below 121, and the lowest three branches carry 75%. With the bulk crystal's tunnelling, the conductivity within such a grain is 0.76 W/(m K) along a, 0.76 along b and 0.41 along c. Tunnelling isn't calculated again for the mean values without four-phonon scattering, with one isotope of each element and in grains, but is held at 0.40 W/(m K).", "By the fitted force constants, the lowest optical mode at Γ is 59 cm⁻¹, moving the atoms mostly perpendicular to c, with 64% of its kinetic energy on Ag and 28% on O; and the lowest mode of the waves that double the cell, at q = (0, 1/2, 1), is 32 cm⁻¹, moving the atoms mostly perpendicular to c, with 70% of its kinetic energy on Ag and 23% on O. Under 40 cm⁻¹ the fit can be off by tens of cm⁻¹, and can hide a weak instability.", "At 300 K its phonons are strongly damped. Heat then also shifts their frequencies, which is left out, and can change the value by a third or more. The widths and the four-phonon share may be too high, and the conductivity too low, since the crystal has stiff bonds, with phonons up to 1416 cm⁻¹, and where such bonds swing, as in a molecular ion, this method can overstate four-phonon scattering.", "A separate calculation of its harmonic spectrum, by frozen waves, found no imaginary mode at its own wavevectors."]}, "run_times": {"this_property": ["Drawing of randomly displaced supercells: 2 s on 4 vCPUs (AMD EPYC).", "r²SCAN single point, 144 runs: from 7 s (30 atoms, 2×2×2 k-mesh) to 24 s (50 atoms, 2×2×2 k-mesh) on 4 vCPUs (AMD EPYC), summing to 33 min.", "r²SCAN single point, 2 runs (50 atoms, 12 k-points): 10 to 12 s each on 16 vCPUs (AMD EPYC).", "r²SCAN DFPT permittivity and Born charges with their ground state (10 atoms, 128 k-points, further k-points of its own for the field's response): 12 s on 4 vCPUs (AMD EPYC 9R14).", "phono3py and FourPhonon, phonon Boltzmann transport with three-phonon scattering and randomly sampled four-phonon processes, after a fit of force constants to given forces (10 atoms, 1,089 three-phonon q-points): 4.1 min on 16 vCPUs (AMD EPYC).", "Together these used 3.4 vCPU-hours."]}}